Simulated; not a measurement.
{"formula": "MnGa2I2Cl6", "space_group": "C2/m", "property": "band gap", "method": {"name": "HSE06, without phonons or spin–orbit coupling, but for the values that name the coupling", "program": "dft", "known_error": "We have no test on such magnets, and in our tests on 44 magnetic insulators of 3d metals HSE06 missed the measured gap by 0.7 eV on average."}, "notes": ["Excitations within a partly filled d shell can absorb light far below this gap.", "That is with the moments along c, and is only an estimate, since a magnet's band edges may be other states in the two methods.", "Coordinates of k are in the reciprocal axes of the conventional cell.", "The remaining notes are on the crystal's structure and ground state.", "r²SCAN+U+rVV10 can choose the wrong magnetic order, or give one to a crystal that really has none."], "caution": "The crystal's structure or ground state is in some doubt; see the notes after the results.", "structure": {"cell": {"a": 12.499, "b": 8.796, "c": 5.969, "beta": 93.29}, "sites": [["Mn", "2a", 0, 0, 0], ["Ga", "4i", 0.19, 0, 0.6276], ["I", "4i", 0.3819, 0, 0.7497], ["Cl", "4i", 0.1735, 0, 0.256], ["Cl", "8j", 0.0938, 0.191, 0.7574]], "relaxed_in": "r²SCAN+U+rVV10 (U = 1.7 eV on Mn)", "starting_structure": "a calculated one from the Open Quantum Materials Database"}, "values": {"band_gap_eV": 3.84, "gap_type": "direct", "valence_top_at": "Γ", "conduction_bottom_at": "Γ", "least_direct_gap_eV": 3.84, "band_gap_with_spin_orbit_eV": 3.64, "sizes_of_the_largest_moments_within_atomic_spheres_μB": {"Mn": 4.51}}, "ground_state": {"method": "r²SCAN+U+rVV10", "program": "dft", "energy_above_hull_meV_per_atom": 5, "band_gap_eV": 3.16, "band_gap_with_spin_orbit_eV": 2.96, "magnetic_order": "ferromagnetic", "kind_of_order_is_decided_in_this_method": false}, "notes_on_the_results": {"notes": ["Both edges belong to the minority spin.", "The valence bands are as high at the zone-boundary point k = (0.5, 0.5, 0), to within 0.01 eV.", "The gap with spin–orbit coupling is HSE06's, less the 0.20 eV that the coupling takes from the gap in r²SCAN+U+rVV10 on this structure.", "The remaining notes are on the crystal's structure and ground state.", "The magnetic order is undecided, since the lowest states are too close to rank with confidence.", "The gap depends on the order: in r²SCAN+U+rVV10 and on the same k-points, another state, with opposed spins and no net moment, has a gap that is 0.09 eV wider."]}, "run_times": {"this_property": ["HSE06 single point with band energies (11 atoms, 30 k-points, bands at 5 k-points, spin-polarised): 53 s on 16 vCPUs (Intel Xeon)."]}}